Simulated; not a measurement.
{"formula": "Zn2Pt3O8", "space_group": "C2/m", "property": "Seebeck coefficient against doping and temperature", "of": {"carriers": "electrons"}, "method": {"name": "Boltzmann equation at a constant relaxation time, on HSE06's bands with spin–orbit coupling, as our own script fitted them to its levels and r²SCAN's", "program": "The DFT code and BoltzTraP2 26.3.1", "known_error": "In our only tests with gaps over 1 eV in r²SCAN, on three oxides and TiCoSb, whose gaps reach 2.2 eV, it fell short of all 14 measured coefficients, typically by a third."}, "notes": ["BoltzTraP2 interpolated the bands from 314 k-points that symmetry leaves distinct, and misses further points near the edges by about 1 meV.", "Each mass is that of one parabolic band with as many electrons and the same conductivity or Seebeck coefficient.", "The values without an axis are for grains of all orientations side by side. In so low a symmetry the axes are the conductivity's principal ones, which are found anew at each doping and temperature.", "While one sign of carrier conducts, the coefficient depends on how the relaxation time changes with energy, and not on its length. The second set of values has scattering in proportion to the density of states, which in doped crystals missed measurements by more, nearly always falling short, and sometimes had the wrong sign.", "The highest power factor is sought among the dopings of 10¹⁷ to 10²¹ per cm³ that give the coefficient the carriers' own sign, and leave the Fermi level within 0.5 eV of the gap.", "Doping only moves the Fermi level in the static crystal's bands, which is crude at 10²¹ per cm³. Phonon drag and polarons are left out, and whether the crystal can be so doped or so heated isn't calculated.", "The remaining notes are on the crystal's structure and ground state.", "The gap of an oxide of Zn, Cd, In or tetravalent Sn in r²SCAN is often half the real one."], "structure": {"cell": {"a": 9.559, "b": 6.022, "c": 5.319, "beta": 100.87}, "sites": [["Zn", "4i", 0.3056, 0, 0.9224], ["Pt", "2a", 0, 0, 0], ["Pt", "4h", 0, 0.2509, 0.5], ["O", "4i", 0.1049, 0, 0.3643], ["O", "4i", 0.3935, 0, 0.6225], ["O", "8j", 0.1224, 0.2273, 0.8569]], "relaxed_in": "r²SCAN", "starting_structure": "a calculated one from the Alexandria database"}, "values": {"net_doping_per_cm3": [1e+18, 1e+19, 1e+20, 1e+21], "seebeck_coefficient_microvolt_per_K": {"300 K": [-602, -405, -220, -85], "600 K": [-708, -510, -314, -136], "900 K": [-752, -554, -356, -164]}, "seebeck_coefficient_with_scattering_by_density_of_states_microvolt_per_K": {"300 K": [-523, -327, -149, -58], "600 K": [-638, -441, -250, -99], "900 K": [-698, -500, -305, -126]}, "seebeck_coefficient_by_axis_microvolt_per_K": {"best conducting": {"300 K": [-608, -411, -224, -80], "600 K": [-704, -506, -310, -129], "900 K": [-745, -547, -349, -156]}, "second": {"300 K": [-583, -386, -204, -99], "600 K": [-722, -524, -330, -149], "900 K": [-765, -567, -369, -175]}, "third": {"300 K": [-596, -400, -222, -96], "600 K": [-710, -512, -320, -153], "900 K": [-768, -570, -373, -186]}}, "conductivity_over_relaxation_time_1e18_per_ohm_m_s": {"300 K": [0.026, 0.26, 2.5, 22], "600 K": [0.023, 0.23, 2.3, 21], "900 K": [0.021, 0.21, 2.0, 19]}, "conductivity_over_relaxation_time_by_axis_1e18_per_ohm_m_s": {"best conducting": {"300 K": [0.054, 0.54, 5.3, 47], "600 K": [0.048, 0.48, 4.8, 43], "900 K": [0.042, 0.42, 4.2, 38]}, "second": {"300 K": [0.012, 0.12, 1.1, 10], "600 K": [0.011, 0.11, 1.0, 10], "900 K": [0.01, 0.1, 1.0, 9.8]}, "third": {"300 K": [0.011, 0.11, 1.0, 9.0], "600 K": [0.01, 0.1, 0.99, 9.4], "900 K": [0.0095, 0.095, 0.95, 9.2]}}, "fermi_level_above_the_conduction_band_bottom_eV": {"300 K": [-0.11, -0.05, 0.02, 0.13], "600 K": [-0.29, -0.17, -0.05, 0.11], "900 K": [-0.49, -0.31, -0.13, 0.08]}, "conductivity_mass_in_electron_masses": {"300 K": [1.1, 1.1, 1.1, 1.3], "600 K": [1.2, 1.2, 1.2, 1.3], "900 K": [1.4, 1.4, 1.4, 1.5]}, "seebeck_mass_in_electron_masses": {"300 K": [2.3, 2.3, 2.5, 3.0], "600 K": [2.6, 2.6, 2.7, 2.6], "900 K": [2.5, 2.5, 2.5, 2.3]}, "highest_power_factor_over_relaxation_time_1e10_W_per_m_K2_s": {"300 K": 17, "600 K": 39, "900 K": 51}, "doping_at_that_power_factor_per_cm3": {"300 K": 7e+20, "600 K": 8e+20, "900 K": 9e+20}, "seebeck_coefficient_at_that_power_factor_microvolt_per_K": {"300 K": -106, "600 K": -155, "900 K": -176}, "gap_of_these_bands_eV": 2.87}, "ground_state": {"method": "r²SCAN", "program": "dft", "energy_above_hull_meV_per_atom": 40, "magnetic_order": "none"}, "notes_on_the_results": {"notes": ["The bands are r²SCAN's, corrected by a fit to HSE06's own levels at 43 k-points. Near the edges the fit misses a point that is left out of it by about 4 meV, on average.", "The bands have a gap of 2.87 eV, against a gap of 1.57 eV in r²SCAN with spin–orbit coupling.", "Within 0.3 eV of their bottom, the conduction bands have minima at a point near k = (0.64, 0, −0.42) (2 valleys). Here k is in the reciprocal axes of the conventional cell. Valleys with a barrier of under 15 meV between them count as one."]}, "run_times": {"this_property": ["r²SCAN+SOC single point with band energies, 8 runs (13 atoms, 64 k-points): from 8 s (bands at 4 k-points) to 30 s (bands at 89 k-points) on 16 vCPUs (Intel Xeon), summing to 2.6 min.", "Gaussian-process model of a hybrid's correction to the bands, 3 runs: 1 to 2 s each on 4 vCPUs (AMD EPYC), summing to 4 s.", "HSE06+SOC single point with band energies, 2 runs (13 atoms, 36 k-points, light settings): 70 s (bands at 18 k-points) and 2.3 min (bands at 12 k-points) on 16 vCPUs.", "BoltzTraP2, band interpolation and Boltzmann transport (13 atoms, 9 bands, 314 irreducible k-points): 9 s on 4 vCPUs (AMD EPYC).", "BoltzTraP2, band interpolation and search for valleys (13 atoms, 9 bands, 314 irreducible k-points): 6 s on 4 vCPUs (AMD EPYC).", "Together these used 98 vCPU-minutes."]}}